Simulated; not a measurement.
{"formula": "MnAg3Au12", "space_group": "P4/mmm", "property": "orbital make-up of the electronic states", "method": {"name": "r²SCAN, with Löwdin's projections of the states", "program": "our DFT code", "known_error": "In our tests on 61 crystals, our DFT code and VASP agreed within 0.05 eV on a centre and 1 point on a share nine times in ten, but another choice of orbitals often changes a share by 10 to 60% of itself, and typically moves a centre by 0.1 eV, or by 0.3 for an early metal's d and 0.7 for a metal's p."}, "notes": ["Our DFT code projects the states on free atoms' orbitals, made orthogonal by Löwdin's method, and our own script averages over energy, so counts and shares are approximate.", "A shell's centre is the mean energy of the middle 80% of its filled states, over all its element's atoms, and its marks are the means around their 10% and 90% points. Its count includes its share of the bonds, so a formally empty shell has one too.", "Energies are from the Fermi level, and states are counted down to −12 eV. A shell may have gaps between its marks, so its centre is a mean and needn't be a level. Weight in a distant band can pull a mark far out, and the centre too.", "Densities of states are of both spins, and are converged to about 5%, except beside narrow peaks and in dips. Those at the Fermi level are averaged over about 0.1 eV, so beside a steep edge they take in its tail.", "These states are calculated without spin–orbit coupling, which would split Au 5d.", "The remaining notes are on the crystal's structure and ground state.", "r²SCAN can give a metal moments that are too large, or that the real one lacks, and can choose the wrong order."], "caution": "Some of these results are doubtful; see the notes after them.", "values": {"filled_shells": {"Mn 3d": {"electrons_per_atom": 5.4, "centre_eV": -3.73, "lower_mark_eV": -5.8, "upper_mark_eV": -2.3}, "Ag 4d": {"electrons_per_atom": 9.9, "centre_eV": -4.57, "lower_mark_eV": -6.3, "upper_mark_eV": -2.8}, "Au 5d": {"electrons_per_atom": 9.8, "centre_eV": -4.44, "lower_mark_eV": -6.4, "upper_mark_eV": -2.5}}, "states_at_the_fermi_level_per_eV_per_atom": 0.27, "mean_states_per_eV_per_atom_in_ranges_from_the_fermi_level": {"−1.5 to 0 eV": 0.26, "−0.3 to 0 eV": 0.31, "0 to 0.3 eV": 0.29, "0 to 1.5 eV": 0.32}, "shares_at_the_fermi_level_percent": {"Au 5d": 24, "Mn 3d": 6, "Ag 4d": 2, "the rest": 67}, "states_at_the_fermi_level_per_eV_per_atom_of_its_element": {"Mn 3d": 0.27, "Ag 4d": 0.032, "Au 5d": 0.09}}, "structure": {"cell": {"a": 4.114, "c": 16.389}, "sites": [["Mn", "1a", 0, 0, 0], ["Ag", "1b", 0, 0, 0.5], ["Ag", "2g", 0, 0, 0.2491], ["Au", "1c", 0.5, 0.5, 0], ["Au", "1d", 0.5, 0.5, 0.5], ["Au", "2h", 0.5, 0.5, 0.2483], ["Au", "4i", 0, 0.5, 0.1217], ["Au", "4i", 0, 0.5, 0.3743]], "relaxed_in": "r²SCAN", "starting_structure": "a calculated one from the Alexandria database"}, "ground_state": {"method": "r²SCAN", "program": "our DFT code", "energy_above_hull_meV_per_atom": 7, "magnetic_order": "antiferromagnetic"}, "notes_on_the_results": {"notes": ["Within 1.5 eV of the Fermi level the density of states, per eV and atom and averaged over about 0.1 eV, is highest (0.42) at +1.45 eV. Within 1.5 eV of the Fermi level it is lowest (0.21) at −0.55 eV.", "The rest of the states lies in shells that aren't named, such as most elements' outer s, or in no orbital, as between the atoms. At the Fermi level it is so large that the named shells are a poor description. Most metals' empty p shells aren't projected on, so their neighbours' counts and shares take in part of that weight.", "The remaining notes are on the crystal's structure and ground state.", "In its magnetic order, a distortion strains the crystal by up to 0.2%, which is averaged out in the structure that is given."]}, "run_times": {"this_property": ["Our DFT code, r²SCAN single point with density of states (32 atoms, 135 k-points, 512-point k-mesh for the density of states, spin-polarised): 4.5 min on 16 vCPUs (AMD EPYC)."]}}